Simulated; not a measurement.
{"formula": "Sr2Au5Ga3", "space_group": "Ibam", "property": "Mössbauer parameters", "of": {"nucleus": "197Au"}, "method": {"name": "r²SCAN", "program": "dft", "known_error": "Those of linear gold(I) were 11 to 38% too small, and those of square-planar gold(III) up to 1.9 mm/s off, most of all where the measured one is near zero."}, "notes": ["Spin–orbit coupling is left out, which can move the gradients at and beside Au. In our tests it moved some heavy elements' by next to nothing, and Bi's in Bi₂Se₃ by over half.", "Where the asymmetry is near 1, the signs and Vzz's axis say little.", "The line was fitted to shifts from −1.47 to +2.45 mm/s, so one outside that range may be further off."], "caution": "Some of these results are doubtful; see the notes after them.", "values": {"sites": {"Au1": {"isomer_shift_mm_per_s": null, "quadrupole_splitting_mm_per_s": 2.09, "Vzz_1e21_V_per_m2": 19.6, "asymmetry": 0.19, "Vzz_axis": "along a"}, "Au2": {"isomer_shift_mm_per_s": null, "quadrupole_splitting_mm_per_s": 0.89, "Vzz_1e21_V_per_m2": 8.34, "asymmetry": 0.26, "Vzz_axis": "at 68° to its shortest bond (to Ga)"}, "Au3": {"isomer_shift_mm_per_s": null, "quadrupole_splitting_mm_per_s": 1.74, "Vzz_1e21_V_per_m2": 14.6, "asymmetry": 0.89, "Vzz_axis": "at 86° to its shortest bond (to Ga)"}}}, "structure": {"cell": {"a": 10.624, "b": 12.693, "c": 6.426}, "sites": [["Sr", "8j", 0.2345, 0.1338, 0], ["Au", "4a", 0, 0, 0.25], ["Au", "8g", 0, 0.2673, 0.25], ["Au", "8j", 0.1572, 0.3997, 0], ["Ga", "4b", 0.5, 0, 0.25], ["Ga", "8j", 0.1081, 0.8654, 0]], "relaxed_in": "r²SCAN", "starting_structure": "a calculated one from the Alexandria database"}, "ground_state": {"method": "r²SCAN", "program": "dft", "energy_above_hull_meV_per_atom": 7, "magnetic_order": "none"}, "notes_on_the_results": {"notes": ["The parameters are for atoms at rest. Velocities are for the γ ray of 77.3 keV. The splitting has the sign of eQVzz, for the ground level's tabulated quadrupole moment Q of +547 mb (Stone, IAEA, INDC(NDS)-0833, 2021). A site's number counts its element's sites in the structure's order.", "At Au1 the isomer shift comes out as +4.57 mm/s.", "At Au2 the isomer shift comes out as +3.38 mm/s.", "At Au2, a coarser mesh of k-points changes the quadrupole splitting by 0.05 mm/s.", "At Au3 the isomer shift comes out as +4.48 mm/s.", "By Löwdin's projections in the DFT code, Au1's d orbitals hold 9.62 electrons, and dxy + dx²−y² − (dxz + dyz)/2 − dz² is −0.03, with z along the axis of Vzz; Au2's d orbitals hold 9.67 electrons, and dxy + dx²−y² − (dxz + dyz)/2 − dz² is −0.03, with z along the axis of Vzz; Au3's d orbitals hold 9.63 electrons, and dxy + dx²−y² − (dxz + dyz)/2 − dz² is −0.05, with z along the axis of Vzz. These counts move charge from anions to cations, so they compare only between sites with like neighbours, and to about 0.03 electron. A positive imbalance makes Vzz more positive, but uneven p orbitals, which aren't counted, often outweigh it.", "The isomer shift is against a source in Pt, from the density at the nucleus by a straight line that is fitted to the measured shifts of 12 sites. It misses those by nearly a fifth of their range, so the shift isn't given as a value."]}, "run_times": {"this_property": ["r²SCAN single point with electric field gradients (20 atoms, 500 k-points): 70 s on 16 vCPUs (Intel Xeon).", "r²SCAN single point with electric field gradients on a coarser k-mesh as a check (20 atoms, 256 k-points): 3.2 min on 4 vCPUs (Intel Xeon).", "r²SCAN single point (20 atoms, 256 k-points): 39 s on 16 vCPUs (AMD EPYC).", "Together these used 42 vCPU-minutes."]}}